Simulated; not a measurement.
{"formula": "NaS2", "space_group": "I-42d", "property": "surface energy and band edges", "of": {"face": "(1 0 1)", "terminations": ["S, with S at 0.09 Å, Na at 0.67 Å and Na at 1.04 Å beneath it as cut", "S, with S at 0.27 Å and Na at 0.76 Å beneath it as cut"]}, "method": {"name": "r²SCAN on a slab", "program": "dft"}, "notes": ["The cut breaks 19.2 Na–S (2.83 to 3.53 Å) bonds per nm², for the two new faces together.", "The slab's two sides differ, so its energy and stress are their means, and any pair of numbers is in the order of the terminations.", "The slab is bare and stoichiometric. A learned potential (PET-OMat) chose its cut.", "The remaining notes are on the crystal's structure and ground state.", "The gap in r²SCAN is typically 20 to 30% too narrow, by our tests."], "caution": "Some of these results are doubtful; see the notes after them.", "values": {"mean_surface_energy_J_per_m2": null, "ionisation_energy_eV": null, "electron_affinity_eV": null}, "structure": {"cell": {"a": 9.622, "c": 11.714}, "sites": [["Na", "8c", 0, 0, 0.1747], ["Na", "8d", 0.2708, 0.25, 0.125], ["S", "16e", 0.0325, 0.2531, 0.2968], ["S", "16e", 0.1171, 0.6468, 0.6483]], "relaxed_in": "r²SCAN", "starting_structure": "a measured one from the Crystallography Open Database", "slab": {"atoms": 72, "thickness_A": 22.3, "surface_cell": {"a": 8.98, "b": 8.98, "gamma": 64.8}}}, "ground_state": {"method": "r²SCAN", "program": "dft", "energy_above_hull_meV_per_atom": 0, "magnetic_order": "none"}, "notes_on_the_results": {"notes": ["As cut, the slab has an electric field inside, from a polar cut or from charge that passes between its sides, and it wasn't relaxed. Another termination of this face needn't have one. Such a field tilts a slab's levels, and makes its energy depend on its thickness. So its figures are unreliable, and none is given as a value."], "on_the_method": {"known_error": "None applies, since it gives no value."}}, "run_times": {"this_property": ["The learned potential PET-OMat, first guess at the structure, which DFT may not use (24 atoms): 10 s on 4 vCPUs (AMD EPYC).", "The learned potential PET-OMat, screening and relaxations of candidate slabs, 4 runs (at most 128 atoms): from 2.0 min (1 face) to 8.6 min (13 faces) on 16 vCPUs (AMD EPYC), summing to 15 min.", "r²SCAN relaxation in a fixed cell, 3 runs (48 atoms, 4 k-points, cell with vacuum): from 49 s (5 steps) to 57 s (6 steps) on 4 vCPUs, summing to 2.6 min.", "r²SCAN relaxation in a fixed cell (72 atoms, 4 k-points, cell with vacuum, 7 steps): 2.1 min on 16 vCPUs (Intel Xeon).", "r²SCAN single point, 2 runs (48 atoms, 9 k-points, cell with vacuum): 14 to 15 s each on 16 vCPUs (AMD EPYC).", "r²SCAN single point, 4 runs: from 21 s (24 atoms, 45 k-points) to 76 s (48 atoms, 9 k-points, cell with vacuum) on 4 vCPUs, summing to 2.5 min.", "r²SCAN single point (72 atoms, 6 k-points, cell with vacuum): 4 s on one H100 GPU.", "r²SCAN relaxation in a fixed cell, 4 runs (4 k-points, cell with vacuum): from 28 s (72 atoms, 6 steps) to 1.7 min (120 atoms, 6 steps) on 16 vCPUs (AMD EPYC), summing to 3.1 min.", "r²SCAN single point, 15 runs: from 13 s (48 atoms, 4 k-points, cell with vacuum) to 4.3 min (120 atoms, 28 k-points, cell with vacuum) on 16 vCPUs (AMD EPYC), summing to 20 min.", "r²SCAN single point, 3 runs: from 19 s (24 atoms, 36 k-points) to 36 s (48 atoms, 4 k-points, cell with vacuum) on 4 vCPUs (AMD EPYC), summing to 84 s.", "r²SCAN single point with band energies, 4 runs (cell with vacuum): from 32 s (72 atoms, 9 k-points, bands at 8 k-points) to 3.2 min (120 atoms, 6 k-points, bands at 17 k-points) on 16 vCPUs (AMD EPYC), summing to 5.5 min.", "r²SCAN single point with band energies (24 atoms, 16 k-points, bands at 1 k-point): 11 s on 4 vCPUs (AMD EPYC).", "HSE06 single point with band energies (24 atoms, 16 k-points, bands at 5 k-points): 42 s on 16 vCPUs (AMD EPYC).", "HSE06 single point, 4 runs (cell with vacuum): from 55 s (48 atoms, 4 k-points) to 79 s (72 atoms, 2 k-points) on 16 vCPUs (AMD EPYC), summing to 4.6 min.", "Together these used 14 vCPU-hours and 4 s of an H100.", "These runs were for 7 cuts of its faces together."]}}